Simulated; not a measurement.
{"formula": "CuNiCoSe4", "space_group": "Imma", "property": "magnetic moments under pressure", "method": {"name": "r²SCAN, from cells of slightly less and more volume with the shape and atoms relaxed, at 0 K", "program": "dft", "known_error": "In our tests of r²SCAN on three strongly magnetic metals, the net moment's fall with pressure was within 12% of the measured one in two of them, but three times too small in YFe₂, and in 29 crystals whose d ln m/d ln V was 1 or more, another meta-GGA found no magnetic order in half, and typically differed by a factor of two in the rest."}, "notes": ["The remaining notes are on the crystal's structure and ground state.", "Without a U, r²SCAN can turn an insulating sulfide or selenide with moments into a metal, as r²SCAN did GaV₄S₈ in our tests, though most such metals had no gap in HSE06 either."], "caution": "The crystal's structure or ground state is in some doubt; see the notes after the results.", "structure": {"cell": {"a": 7.039, "b": 7.138, "c": 9.982}, "sites": [["Cu", "4e", 0, 0.25, 0.6275], ["Ni", "4a", 0, 0, 0], ["Co", "4c", 0.25, 0.25, 0.25], ["Se", "8h", 0, 0.0265, 0.2401], ["Se", "8i", 0.2283, 0.25, 0.013]], "relaxed_in": "r²SCAN", "starting_structure": "a guess, made by putting other elements into another crystal's structure, and relaxing or resizing it with learned potentials"}, "values": {"log_moment_slope_with_log_volume": 4.45, "hydrostatic_bulk_modulus_GPa": 96.6}, "ground_state": {"method": "r²SCAN", "program": "dft", "energy_above_hull_meV_per_atom": 0, "magnetic_order": "ferromagnetic"}, "notes_on_the_results": {"notes": ["With 2% less and more volume (steps of 0.02 in ln V), and the shape and atoms relaxed, in the same magnetic order, the pressure changes by +2.03 and −1.84 GPa, which is a bulk modulus of 96.6 GPa. Each 1% of volume changes a by 0.33%, b by 0.32% and c by 0.34%.", "The integral of the spin density's size, which is 0.07 μB per atom, changes by −9.02% when squeezed and by +8.79% when stretched, so d ln m/d ln V is 4.45. The net moment changes by −0.007 and +0.002 μB per formula unit.", "The remaining notes are on the crystal's structure and ground state.", "DFT often gives a metal weak moments that the real one lacks, so this one's may not be real."]}, "run_times": {"this_property": ["r²SCAN relaxation in a fixed cell, 8 runs (14 atoms, 7×7×7 k-mesh, spin-polarised): from 50 s (2 steps) to 1.9 min (4 steps) on 16 vCPUs, summing to 9.8 min."]}}